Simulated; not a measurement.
{"formula": "Ba5Au2N2", "space_group": "C2/m", "property": "Bader charges", "method": {"name": "r²SCAN+rVV10, with Bader's analysis of the density", "program": "our DFT code", "known_error": "In our tests on over 100 crystals, our DFT code's and VASP's mean charges of an element differed by 0.01 e in the median, and by about 0.3 e at most, in perchlorates, where our DFT code's match a calculation with all the electrons."}, "notes": ["Sites are numbered by element in the order of the structure's list, and are given only where an element's atoms differ by 0.05 e or more.", "A Bader charge is not an oxidation state: in a salt it's usually smaller, and in an alloy it also counts how the atoms share the space.", "Our own script averages the atoms' charges, and gives any maximum of the density on a bond between two like atoms of a non-metal or metalloid to those atoms.", "Electrons between the atoms, as in an electride, count as an atom's unless the density has a maximum there.", "The values leave out spin–orbit coupling."], "structure": {"cell": {"a": 17.166, "b": 4.614, "c": 7.659, "beta": 95.3}, "sites": [["Ba", "2a", 0, 0, 0], ["Ba", "4i", 0.1218, 0, 0.6035], ["Ba", "4i", 0.3193, 0, 0.9144], ["Au", "4i", 0.479, 0, 0.6729], ["N", "4i", 0.1582, 0, 0.9158]], "relaxed_in": "r²SCAN+rVV10", "starting_structure": "a calculated one from the Alexandria database"}, "values": {"mean_charges_e": {"Ba": 1.15, "Au": -1.08, "N": -1.79}, "charges_of_unlike_sites_e": {"Ba1": 1.3, "Ba2": 0.97, "Ba3": 1.25}, "mean_basin_volumes_Å3": {"Ba": 35.6, "Au": 38.9, "N": 23.1}}, "ground_state": {"method": "r²SCAN+rVV10", "program": "our DFT code", "energy_above_hull_meV_per_atom": 60, "magnetic_order": "none"}, "run_times": {"this_property": ["Our DFT code, r²SCAN+rVV10 single point with Bader charges (9 atoms, 360 k-points): 18 s on 16 vCPUs (AMD EPYC)."]}}